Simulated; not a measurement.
{"formula": "Cs2RbScF6", "space_group": "Fm-3m", "property": "electric field gradients and quadrupole couplings", "method": {"name": "r²SCAN", "program": "dft", "known_error": "In our tests on 74 crystals, 83 quadrupole couplings of various elements lay typically 10% from the measured ones, and within 25% four times in five, though small ones can be far off."}, "notes": ["The gradients are for atoms at rest. Vzz is the tensor's principal value of largest size.", "The remaining notes are on the crystal's structure and ground state.", "The gap of a halide in r²SCAN is typically 25 to 35% too narrow, by our tests."], "structure": {"cell": {"a": 9.372}, "sites": [["Cs", "8c", 0.25, 0.25, 0.25], ["Rb", "4a", 0, 0, 0], ["Sc", "4b", 0.5, 0.5, 0.5], ["F", "24e", 0.2847, 0, 0]], "relaxed_in": "r²SCAN", "starting_structure": "a calculated one from the Materials Project"}, "values": {"sites": {"Cs": {"Vzz_1e21_V_per_m2": 0.0}, "Rb": {"Vzz_1e21_V_per_m2": 0.0}, "Sc": {"Vzz_1e21_V_per_m2": 0.0}, "F": {"Vzz_1e21_V_per_m2": 1.26, "asymmetry": 0.0, "Vzz_axis": "along ⟨100⟩ (towards a neighbouring Sc)"}}}, "ground_state": {"method": "r²SCAN", "program": "dft", "energy_above_hull_meV_per_atom": 0, "magnetic_order": "none"}, "notes_on_the_results": {"notes": ["Among the atoms of F, Vzz lies along 3 different directions.", "By Löwdin's projections, F's p orbital along the axis of Vzz holds 1.87 electrons, and the two across it 1.89 each on average. These counts move charge from anions to cations, so they compare only between sites with like neighbours, and to about 0.03 electron. In our tests an imbalance of under 0.2 electron followed the gradient poorly."]}, "run_times": {"this_property": ["r²SCAN single point with electric field gradients (10 atoms, 6×6×6 k-mesh): 8 s on 4 vCPUs (Intel Xeon).", "r²SCAN single point (10 atoms, 6×6×6 k-mesh): 10 s on 4 vCPUs (Intel Xeon).", "Together these used 72 vCPU-seconds."]}}